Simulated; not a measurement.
{"formula": "CsPbBr3", "space_group": "Pnma", "property": "infrared spectrum", "method": {"name": "r²SCAN+rVV10, from the harmonic vibrations at Γ and the Born charges, with the response to a field in r²SCAN", "program": "dft", "known_error": "In our tests of r²SCAN on 200 measured infrared and Raman lines of 41 crystals, half of the frequencies were within 1.6% and nine in ten within 7%, soft ones worst, but no intensity was compared with a measurement."}, "notes": ["By symmetry, the optical modes are 10Ag + 5B1g + 10B2g + 5B3g, seen in Raman spectra alone; 9B1u + 4B2u + 9B3u, seen in infrared spectra alone; and 5Au, seen in neither.", "Only a few kinds of bond are examined in naming a mode's motion, so it may also stretch others.", "The lines are at their harmonic, transverse frequencies. Stability away from Γ wasn't calculated. Intensities are areas, averaged over directions and for a mole of the formula as it's written. A relative one has the largest as 100, and is null where symmetry forbids the line. Brackets give the direction of the field that is absorbed. Only the main shares of the kinetic energy are given.", "The values leave out spin–orbit coupling.", "The remaining notes are on the crystal's structure and ground state.", "Without spin–orbit coupling, the gap in r²SCAN+rVV10 of a halide of Tl or Pb is typically about 10% too narrow.", "With spin–orbit coupling a gap in r²SCAN+rVV10 is usually too narrow, so it needn't be nearer the real one than the gap without."], "structure": {"cell": {"a": 9.678, "b": 4.562, "c": 16.691}, "sites": [["Cs", "4c", 0.088, 0.25, 0.171], ["Pb", "4c", 0.3379, 0.25, 0.9375], ["Br", "4c", 0.1969, 0.25, 0.7873], ["Br", "4c", 0.3373, 0.25, 0.5011], ["Br", "4c", 0.4684, 0.25, 0.1151]], "relaxed_in": "r²SCAN+rVV10", "starting_structure": "a calculated one from the Materials Project"}, "values": {"infrared_active_lines": 22, "strongest_line_cm-1": 61, "its_intensity_km_per_mol": 173, "total_intensity_km_per_mol": 467, "highest_polar_longitudinal_frequency_cm-1": 155, "lines": [{"frequency_cm-1": 21, "symmetry": "B1u (∥ c)", "relative_intensity": 0, "raman_active": false, "kinetic_energy": "Pb 52%, Br 41%"}, {"frequency_cm-1": 22, "symmetry": "Au", "relative_intensity": null, "raman_active": false, "kinetic_energy": "Pb 63%, Br 34%"}, {"frequency_cm-1": 24, "symmetry": "Ag", "relative_intensity": null, "raman_active": true, "kinetic_energy": "Pb 34%, Br 34%, Cs 32%"}, {"frequency_cm-1": 28, "symmetry": "B1g", "relative_intensity": null, "raman_active": true, "kinetic_energy": "Cs 44%, Br 32%, Pb 24%"}, {"frequency_cm-1": 32, "symmetry": "B3g", "relative_intensity": null, "raman_active": true, "kinetic_energy": "Pb 78%, Br 20%"}, {"frequency_cm-1": 33, "symmetry": "B1g", "relative_intensity": null, "raman_active": true, "kinetic_energy": "Pb 54%, Br 23%, Cs 23%"}, {"frequency_cm-1": 35, "symmetry": "B3u (∥ a)", "relative_intensity": 0, "raman_active": false, "kinetic_energy": "Pb 58%, Br 38%"}, {"frequency_cm-1": 35, "symmetry": "B2g", "relative_intensity": null, "raman_active": true, "kinetic_energy": "Pb 60%, Br 37%"}, {"frequency_cm-1": 36, "symmetry": "B2u (∥ b)", "relative_intensity": 3, "raman_active": false, "kinetic_energy": "Cs 43%, Pb 35%, Br 22%"}, {"frequency_cm-1": 37, "symmetry": "Ag", "relative_intensity": null, "raman_active": true, "kinetic_energy": "Cs 48%, Pb 26%, Br 26%"}, {"frequency_cm-1": 40, "symmetry": "B2g", "relative_intensity": null, "raman_active": true, "kinetic_energy": "Pb 50%, Br 32%, Cs 19%"}, {"frequency_cm-1": 41, "symmetry": "Ag", "relative_intensity": null, "raman_active": true, "kinetic_energy": "Br 54%, Pb 44%"}, {"frequency_cm-1": 42, "symmetry": "B3u (∥ a)", "relative_intensity": 2, "raman_active": false, "kinetic_energy": "Br 43%, Cs 40%, Pb 17%"}, {"frequency_cm-1": 44, "symmetry": "B3u (∥ a)", "relative_intensity": 0, "raman_active": false, "kinetic_energy": "Cs 53%, Br 46%"}, {"frequency_cm-1": 45, "symmetry": "B1u (∥ c)", "relative_intensity": 2, "raman_active": false, "kinetic_energy": "Br 59%, Cs 27%"}, {"frequency_cm-1": 48, "symmetry": "Au", "relative_intensity": null, "raman_active": false, "kinetic_energy": "Cs 80%"}, {"frequency_cm-1": 50, "symmetry": "B3g", "relative_intensity": null, "raman_active": true, "kinetic_energy": "Cs 94%"}, {"frequency_cm-1": 53, "symmetry": "B2g", "relative_intensity": null, "raman_active": true, "kinetic_energy": "Cs 70%, Br 29%"}, {"frequency_cm-1": 59, "symmetry": "Ag", "relative_intensity": null, "raman_active": true, "kinetic_energy": "Cs 60%, Br 35%"}, {"frequency_cm-1": 60, "symmetry": "Au", "relative_intensity": null, "raman_active": false, "kinetic_energy": "Br 71%", "motion": "stretches Pb–Br"}, {"frequency_cm-1": 61, "symmetry": "B2u (∥ b)", "relative_intensity": 100, "raman_active": false, "kinetic_energy": "Br 71%, Pb 28%", "motion": "stretches Pb–Br"}, {"frequency_cm-1": 63, "symmetry": "Ag", "relative_intensity": null, "raman_active": true, "kinetic_energy": "Br 87%"}, {"frequency_cm-1": 63, "symmetry": "B3g", "relative_intensity": null, "raman_active": true, "kinetic_energy": "Br 95%"}, {"frequency_cm-1": 64, "symmetry": "B1u (∥ c)", "relative_intensity": 2, "raman_active": false, "kinetic_energy": "Cs 84%, Br 16%"}, {"frequency_cm-1": 64, "symmetry": "B2g", "relative_intensity": null, "raman_active": true, "kinetic_energy": "Br 83%"}, {"frequency_cm-1": 66, "symmetry": "B2g", "relative_intensity": null, "raman_active": true, "kinetic_energy": "Cs 61%, Br 32%"}, {"frequency_cm-1": 67, "symmetry": "Au", "relative_intensity": null, "raman_active": false, "kinetic_energy": "Br 89%"}, {"frequency_cm-1": 67, "symmetry": "B1g", "relative_intensity": null, "raman_active": true, "kinetic_energy": "Br 79%, Pb 21%", "motion": "stretches Pb–Br"}, {"frequency_cm-1": 70, "symmetry": "B3g", "relative_intensity": null, "raman_active": true, "kinetic_energy": "Br 85%", "motion": "stretches Pb–Br"}, {"frequency_cm-1": 72, "symmetry": "B1u (∥ c)", "relative_intensity": 9, "raman_active": false, "kinetic_energy": "Br 55%, Cs 38%"}, {"frequency_cm-1": 73, "symmetry": "B3u (∥ a)", "relative_intensity": 1, "raman_active": false, "kinetic_energy": "Br 48%, Cs 46%"}, {"frequency_cm-1": 76, "symmetry": "B2g", "relative_intensity": null, "raman_active": true, "kinetic_energy": "Br 74%, Cs 18%", "motion": "stretches Pb–Br"}, {"frequency_cm-1": 76, "symmetry": "B2u (∥ b)", "relative_intensity": 17, "raman_active": false, "kinetic_energy": "Br 67%, Cs 32%"}, {"frequency_cm-1": 77, "symmetry": "B1g", "relative_intensity": null, "raman_active": true, "kinetic_energy": "Br 68%, Cs 32%"}, {"frequency_cm-1": 78, "symmetry": "Ag", "relative_intensity": null, "raman_active": true, "kinetic_energy": "Br 63%, Cs 20%, Pb 17%", "motion": "stretches Pb–Br"}, {"frequency_cm-1": 81, "symmetry": "B1u (∥ c)", "relative_intensity": 0, "raman_active": false, "kinetic_energy": "Br 76%"}, {"frequency_cm-1": 85, "symmetry": "Ag", "relative_intensity": null, "raman_active": true, "kinetic_energy": "Br 67%, Cs 33%"}, {"frequency_cm-1": 85, "symmetry": "B2g", "relative_intensity": null, "raman_active": true, "kinetic_energy": "Br 78%, Cs 19%"}, {"frequency_cm-1": 85, "symmetry": "B3u (∥ a)", "relative_intensity": 19, "raman_active": false, "kinetic_energy": "Br 68%, Cs 30%"}, {"frequency_cm-1": 90, "symmetry": "B3u (∥ a)", "relative_intensity": 18, "raman_active": false, "kinetic_energy": "Br 79%, Pb 20%", "motion": "stretches Pb–Br"}, {"frequency_cm-1": 92, "symmetry": "B1u (∥ c)", "relative_intensity": 15, "raman_active": false, "kinetic_energy": "Br 77%, Pb 16%", "motion": "stretches Pb–Br"}, {"frequency_cm-1": 100, "symmetry": "Au", "relative_intensity": null, "raman_active": false, "kinetic_energy": "Br 99%", "motion": "stretches Pb–Br"}, {"frequency_cm-1": 100, "symmetry": "B2u (∥ b)", "relative_intensity": 3, "raman_active": false, "kinetic_energy": "Br 99%", "motion": "stretches Pb–Br"}, {"frequency_cm-1": 103, "symmetry": "B3g", "relative_intensity": null, "raman_active": true, "kinetic_energy": "Br 99%", "motion": "stretches Pb–Br"}, {"frequency_cm-1": 103, "symmetry": "B1g", "relative_intensity": null, "raman_active": true, "kinetic_energy": "Br 98%", "motion": "stretches Pb–Br"}, {"frequency_cm-1": 109, "symmetry": "B3u (∥ a)", "relative_intensity": 21, "raman_active": false, "kinetic_energy": "Br 82%, Pb 18%", "motion": "stretches Pb–Br"}, {"frequency_cm-1": 110, "symmetry": "Ag", "relative_intensity": null, "raman_active": true, "kinetic_energy": "Br 79%, Pb 20%", "motion": "stretches Pb–Br"}, {"frequency_cm-1": 111, "symmetry": "B1u (∥ c)", "relative_intensity": 23, "raman_active": false, "kinetic_energy": "Br 75%, Pb 25%", "motion": "stretches Pb–Br"}, {"frequency_cm-1": 115, "symmetry": "B2g", "relative_intensity": null, "raman_active": true, "kinetic_energy": "Br 84%", "motion": "stretches Pb–Br"}, {"frequency_cm-1": 118, "symmetry": "B1u (∥ c)", "relative_intensity": 5, "raman_active": false, "kinetic_energy": "Br 76%, Pb 23%", "motion": "stretches Pb–Br"}, {"frequency_cm-1": 119, "symmetry": "B3u (∥ a)", "relative_intensity": 6, "raman_active": false, "kinetic_energy": "Br 90%", "motion": "stretches Pb–Br"}, {"frequency_cm-1": 121, "symmetry": "Ag", "relative_intensity": null, "raman_active": true, "kinetic_energy": "Br 75%, Pb 24%", "motion": "stretches Pb–Br"}, {"frequency_cm-1": 123, "symmetry": "B2g", "relative_intensity": null, "raman_active": true, "kinetic_energy": "Br 77%, Pb 22%", "motion": "stretches Pb–Br"}, {"frequency_cm-1": 133, "symmetry": "B1u (∥ c)", "relative_intensity": 23, "raman_active": false, "kinetic_energy": "Br 84%, Pb 16%", "motion": "stretches Pb–Br"}, {"frequency_cm-1": 142, "symmetry": "Ag", "relative_intensity": null, "raman_active": true, "kinetic_energy": "Br 80%, Pb 20%", "motion": "stretches Pb–Br"}, {"frequency_cm-1": 151, "symmetry": "B3u (∥ a)", "relative_intensity": 1, "raman_active": false, "kinetic_energy": "Br 66%, Pb 33%", "motion": "stretches Pb–Br"}, {"frequency_cm-1": 151, "symmetry": "B2g", "relative_intensity": null, "raman_active": true, "kinetic_energy": "Br 73%, Pb 25%", "motion": "stretches Pb–Br"}]}, "ground_state": {"method": "r²SCAN+rVV10", "program": "dft", "energy_above_hull_meV_per_atom": 0, "magnetic_order": "none"}, "notes_on_the_results": {"notes": ["The Born charges, as means over directions and each element's atoms, are 1.36 for Cs, 3.13 for Pb and −1.49 for Br. A line's dipole needn't follow from the mean Born charges, since their principal values run from 2.23 to 4.04 for Pb and from −2.38 to −0.71 for Br.", "The remaining notes are on the crystal's structure and ground state.", "Another structure of this formula, a measured one (COD 4510745) in space group Pnma too but with its atoms arranged differently, lies 14 meV per atom above the crystal."]}, "run_times": {"this_property": ["r²SCAN+rVV10 finite-difference Γ-point phonons with their ground state (20 atoms, 16 k-points): 81 s on 16 vCPUs (AMD EPYC).", "r²SCAN DFPT permittivity and Born charges with their ground state (20 atoms, 16 k-points, further k-points of its own for the field's response): 25 s on 16 vCPUs (AMD EPYC).", "Together these used 28 vCPU-minutes."]}}